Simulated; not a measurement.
{"formula": "Ir2Ga9", "space_group": "P2_1/c", "property": "electric field gradients and quadrupole couplings", "method": {"name": "r²SCAN", "program": "dft", "known_error": "These runs use's own PAW data, which differ from the ground state's."}, "notes": ["The gradients are for atoms at rest. Vzz is the tensor's principal value of largest size. A coupling is the size of eQVzz/h, for the isotope's tabulated quadrupole moment Q (Stone, IAEA, INDC(NDS)-0833, 2021). A site's number counts its element's sites in the structure's order.", "Spin–orbit coupling is left out, which can move the gradients at and beside Ir. In our tests it moved some heavy elements' by next to nothing, and Bi's in Bi₂Se₃ by over half."], "caution": "Some of these results are doubtful; see the notes after them.", "values": {"sites": {"Ir": {"Vzz_1e21_V_per_m2": 4.42, "asymmetry": 0.79, "Vzz_axis": "at 55° to its shortest bond (to Ga)", "isotope": "191Ir", "quadrupole_coupling_size_MHz": 87.2, "highest_NQR_line_MHz": 47.9}, "Ga1": {"Vzz_1e21_V_per_m2": -19.9, "asymmetry": 0.26, "isotope": "69Ga", "quadrupole_coupling_size_MHz": 82.1, "highest_NQR_line_MHz": 41.5}, "Ga2": {"Vzz_1e21_V_per_m2": 11.5, "asymmetry": 0.64, "isotope": "69Ga", "quadrupole_coupling_size_MHz": 47.4, "highest_NQR_line_MHz": 25.3}, "Ga3": {"Vzz_1e21_V_per_m2": -11.0, "asymmetry": 0.61, "isotope": "69Ga", "quadrupole_coupling_size_MHz": 45.4, "highest_NQR_line_MHz": 24.1}, "Ga4": {"Vzz_1e21_V_per_m2": 5.97, "asymmetry": 0.41, "isotope": "69Ga", "quadrupole_coupling_size_MHz": 24.7, "highest_NQR_line_MHz": 12.7}, "Ga5": {"Vzz_1e21_V_per_m2": -9.55, "asymmetry": 0.93, "isotope": "69Ga", "quadrupole_coupling_size_MHz": 39.5, "highest_NQR_line_MHz": 22.4}}}, "structure": {"cell": {"a": 6.424, "b": 6.394, "c": 8.815, "beta": 93.1}, "sites": [["Ir", "4e", 0.2609, 0.1296, 0.8319], ["Ga", "2a", 0, 0, 0], ["Ga", "4e", 0.102, 0.7104, 0.2197], ["Ga", "4e", 0.2187, 0.1025, 0.5425], ["Ga", "4e", 0.39, 0.6939, 0.4976], ["Ga", "4e", 0.3953, 0.0037, 0.2724]], "relaxed_in": "r²SCAN", "starting_structure": "a calculated one from the Materials Project"}, "ground_state": {"method": "r²SCAN", "program": "dft", "energy_above_hull_meV_per_atom": 1, "magnetic_order": "none"}, "notes_on_the_results": {"notes": ["By Löwdin's projections in the DFT code, Ir's d orbitals hold 8.08 electrons, and dxy + dx²−y² − (dxz + dyz)/2 − dz² is +0.01, with z along the axis of Vzz. These counts move charge from anions to cations, so they compare only between sites with like neighbours, and to about 0.03 electron. A positive imbalance makes Vzz more positive, but uneven p orbitals, which aren't counted, often outweigh it.", "The gradient at Ir is less sure than the known error says.", "At Ga1, Ga2, Ga3, Ga4 and Ga5, a coarser mesh of k-points may change the gradient by up to a quarter, or by 0.04 × 10²¹ V/m² where it is small.", "Where the asymmetry is near 1, Vzz's sign and axis say little."]}, "run_times": {"this_property": ["r²SCAN single point with electric field gradients (22 atoms, 540 k-points): 46 s on 16 vCPUs (Intel Xeon).", "r²SCAN single point with electric field gradients on a coarser k-mesh as a check (22 atoms, 240 k-points): 1.7 min on 4 vCPUs (Intel Xeon).", "r²SCAN single point (22 atoms, 240 k-points): 64 s on 16 vCPUs (AMD EPYC).", "Together these used 36 vCPU-minutes."]}}